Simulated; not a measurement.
{"formula": "CrCo2Pd6", "space_group": "Fmmm", "property": "orbital make-up of the electronic states", "method": {"name": "r²SCAN, with Löwdin's projections of the states", "program": "our DFT code", "known_error": "In our tests on 61 crystals, our DFT code and VASP agreed within 0.05 eV on a centre and 1 point on a share nine times in ten, but another choice of orbitals often changes a share by 10 to 60% of itself, and typically moves a centre by 0.1 eV, or by 0.3 for an early metal's d and 0.7 for a metal's p."}, "notes": ["Our DFT code projects the states on free atoms' orbitals, made orthogonal by Löwdin's method, and our own script averages over energy, so counts and shares are approximate.", "A shell's centre is the mean energy of the middle 80% of its filled states, over all its element's atoms, and its marks are the means around their 10% and 90% points. Its count includes its share of the bonds, so a formally empty shell has one too.", "Energies are from the Fermi level, and states are counted down to −12 eV, or −17 for Cr 3d. A shell may have gaps between its marks, so its centre is a mean and needn't be a level. Weight in a distant band can pull a mark far out, and the centre too.", "Densities of states are of both spins, and are converged to about 5%, except beside narrow peaks and in dips. Those at the Fermi level are averaged over about 0.1 eV, so beside a steep edge they take in its tail.", "The rest of the states lies in shells that aren't named, such as most elements' outer s, or in no orbital, as between the atoms. Most metals' empty p shells aren't projected on, so their neighbours' counts and shares take in part of that weight.", "The remaining notes are on the crystal's structure and ground state.", "r²SCAN puts the magnetic metals Cr, Fe and Co too low in energy beside many of their compounds, so one that has been made can seem unstable, most of all where that element is among its competing phases.", "r²SCAN can give a metal moments that are too large, or that the real one lacks, and can choose the wrong order."], "values": {"filled_shells": {"Cr 3d": {"electrons_per_atom": 4.9, "centre_eV": -2.14, "lower_mark_eV": -4.6, "upper_mark_eV": -0.4}, "Co 3d": {"electrons_per_atom": 7.6, "centre_eV": -2.77, "lower_mark_eV": -4.8, "upper_mark_eV": -0.7}, "Pd 4d": {"electrons_per_atom": 9.3, "centre_eV": -2.97, "lower_mark_eV": -4.9, "upper_mark_eV": -1.0}}, "states_at_the_fermi_level_per_eV_per_atom": 0.67, "mean_states_per_eV_per_atom_in_ranges_from_the_fermi_level": {"−1.5 to 0 eV": 1.3, "−0.3 to 0 eV": 0.82, "0 to 0.3 eV": 0.59, "0 to 1.5 eV": 0.66}, "shares_at_the_fermi_level_percent": {"Pd 4d": 40, "Co 3d": 25, "Cr 3d": 19, "the rest": 16}, "states_at_the_fermi_level_per_eV_per_atom_of_its_element": {"Cr 3d": 1.17, "Co 3d": 0.75, "Pd 4d": 0.4}}, "structure": {"cell": {"a": 3.872, "b": 11.254, "c": 11.66}, "sites": [["Cr", "4a", 0, 0, 0], ["Co", "8i", 0, 0, 0.3305], ["Pd", "8h", 0, 0.3411, 0], ["Pd", "16m", 0, 0.1581, 0.1675]], "relaxed_in": "r²SCAN", "starting_structure": "a calculated one from the Alexandria database"}, "ground_state": {"method": "r²SCAN", "program": "our DFT code", "energy_above_hull_meV_per_atom": 16, "magnetic_order": "ferrimagnetic"}, "notes_on_the_results": {"notes": ["Within 1.5 eV of the Fermi level the density of states, per eV and atom and averaged over about 0.1 eV, is highest (2.11) at the lower end of that range. Within 1.5 eV of the Fermi level it is lowest (0.39) at +1.45 eV."]}, "run_times": {"this_property": ["Our DFT code, r²SCAN single point with density of states (9 atoms, 10×10×10 k-mesh, 19×19×19 k-mesh for the density of states, spin-polarised): 2.0 min on 16 vCPUs (AMD EPYC)."]}}